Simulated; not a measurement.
{"formula": "Ba10MnRu4O20", "space_group": "I4/mmm", "property": "Bader charges", "method": {"name": "r²SCAN+U (U = 1.7 eV on Mn), with Bader's analysis of the density", "program": "our DFT code", "known_error": "In our tests on over 100 crystals, our DFT code's and VASP's mean charges of an element differed by 0.01 e in the median, and by about 0.3 e at most, in perchlorates, where our DFT code's match a calculation with all the electrons."}, "notes": ["Sites are numbered by element in the order of the structure's list, and are given only where an element's atoms differ by 0.05 e or more.", "A Bader charge is not an oxidation state: in a salt it's usually smaller, and in an alloy it also counts how the atoms share the space.", "Our own script averages the atoms' charges, and gives any maximum of the density on a bond between two like atoms of a non-metal or metalloid to those atoms.", "Electrons between the atoms, as in an electride, count as an atom's unless the density has a maximum there.", "The remaining notes are on the crystal's structure and ground state.", "r²SCAN+U can choose the wrong magnetic order, or give one to a crystal that really has none."], "caution": "The crystal's structure or ground state is in some doubt; see the notes after the results.", "structure": {"cell": {"a": 4.009, "c": 66.518}, "sites": [["Ba", "4e", 0, 0, 0.0692], ["Ba", "4e", 0, 0, 0.1283], ["Ba", "4e", 0, 0, 0.2711], ["Ba", "4e", 0, 0, 0.3293], ["Ba", "4e", 0, 0, 0.4727], ["Mn", "2a", 0, 0, 0], ["Ru", "4e", 0, 0, 0.1998], ["Ru", "4e", 0, 0, 0.4006], ["O", "4c", 0, 0.5, 0], ["O", "4e", 0, 0, 0.0298], ["O", "4e", 0, 0, 0.169], ["O", "4e", 0, 0, 0.2305], ["O", "4e", 0, 0, 0.3701], ["O", "4e", 0, 0, 0.4304], ["O", "8g", 0, 0.5, 0.0995], ["O", "8g", 0, 0.5, 0.1998]], "relaxed_in": "r²SCAN+U (U = 1.7 eV on Mn)", "starting_structure": "a guess, made by putting other elements into another crystal's structure, and relaxing or resizing it with learned potentials"}, "values": {"mean_charges_e": {"Ba": 1.55, "Mn": 1.88, "Ru": 1.82, "O": -1.23}, "charges_of_unlike_sites_e": {"Ru1": 1.78, "Ru2": 1.85, "O1": -1.26, "O2": -1.34, "O3": -1.29, "O4": -1.29, "O5": -1.28, "O6": -1.23, "O7": -1.15, "O8": -1.15}, "mean_basin_volumes_Å3": {"Ba": 22.7, "Mn": 7.3, "Ru": 10.5, "O": 12.9}}, "ground_state": {"method": "r²SCAN+U", "program": "our DFT code", "energy_above_hull_meV_per_atom": 14, "magnetic_order": "ferromagnetic", "kind_of_order_is_decided_in_this_method": false}, "notes_on_the_results": {"notes": ["The remaining notes are on the crystal's structure and ground state.", "The magnetic order is undecided, since the lowest states are too close to rank with confidence.", "The crystal comes out as a metal with its U, which suits insulators: a U favours moments, and an order of charges or orbitals that would open a gap can be missed.", "The ground state leaves out spin–orbit coupling, which is strong on Ru, and can change or remove the moments, and with them the order and any gap."]}, "run_times": {"this_property": ["Our DFT code, r²SCAN+U single point with Bader charges (35 atoms, 392 k-points, spin-polarised): 6.2 min on 16 vCPUs (AMD EPYC)."]}}